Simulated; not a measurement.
{"formula": "Pd20Ag3P6", "space_group": "Fm-3m", "property": "relaxed structure and formation energy", "method": {"name": "r²SCAN", "program": "dft", "known_error": "On compounds other than oxides and halides in our tests, it missed measured formation enthalpies by 0.06 eV per atom and volumes by 1.6% on average. Its competing phases and elements may have used any of our builds. Put on one zero, their energies agreed within 0.13 meV per atom in nine of ten, but about one magnetic run in fifty ended in another state."}, "notes": ["A learned potential took the relaxation's first steps, and DFT finished it. No distortion of lower symmetry was looked for, except any that an order of spins or orbitals brings, so the crystal may be unstable against one.", "The hull is built from a list of measured and predicted phases of these elements, in the same method. Most of those were relaxed by a learned potential and then loosely by DFT, which in a few left the potential's cell as it was.", "In our tests the cohesive energies of 22 transition metals missed by 0.4 eV per atom on average, and a compound carries its elements' errors in proportion.", "The states at the Fermi level are averaged over about 0.1 eV.", "A label such as Pd1 counts that element's sites, in the structure's order.", "The formation energy is relative to fcc Pd (ferromagnetic in r²SCAN, unlike the real metal; the moments lower that metal by about 10 meV per Pd atom), fcc Ag and black P (measured enthalpies usually start from red P or else from white P, which lies higher).", "Our list of phases has no other structure of this formula, so none was compared."], "values": {"formation_energy_eV_per_atom": -0.448, "energy_above_hull_meV_per_atom": 0, "cohesive_energy_eV_per_atom": 4.27, "band_gap_eV": 0.0, "states_at_fermi_level_per_eV_per_atom": 0.39, "unenhanced_sommerfeld_coefficient_mJ_per_K2_per_mol_of_atoms": 0.93, "density_g_per_cm3": 10.05, "volume_Å3_per_atom": 15.03, "magnetic_order": "none", "dimensions_of_bonding": 3, "is_polar": false, "nearest_neighbours_Å": {"Pd–P": 2.36, "Pd–Ag": 2.79}, "neighbours": {"Pd1": "3 P at 2.43 Å, 1 Ag at 2.79 Å and 9 Pd (3 at 2.80 and 6 at 2.99 Å)", "Pd2": "2 P at 2.36 Å (148° apart), 9 Pd (1 at 2.67, 4 at 2.92 and 4 at 2.99 Å) and 3 Ag (1 at 2.92 and 2 at 3.29 Å)", "Ag1": "12 Pd at 2.92 Å and 6 P at 3.20 Å", "Ag2": "16 Pd (4 at 2.79 and 12 at 3.29 Å)", "P": "8 Pd (4 at 2.36 and 4 at 2.43 Å) and 1 Ag at 3.20 Å"}, "lowest_mixture_of_other_formulas": [{"formula": "Pd3P", "space_group": "Pnma", "share_of_atoms": 0.473, "formation_energy_eV_per_atom": -0.509, "structure_is_from": "the Materials Project"}, {"formula": "Pd21Ag2P6", "space_group": "Fm-3m", "share_of_atoms": 0.429, "formation_energy_eV_per_atom": -0.446, "structure_is_by_analogy": true}, {"formula": "PdAg3", "space_group": "P4/mmm", "share_of_atoms": 0.099, "formation_energy_eV_per_atom": -0.075, "structure_is_by_analogy": true}], "energy_above_that_mixture_meV_per_atom": -9}, "structure": {"cell": {"a": 12.035}, "sites": [["Pd", "32f", 0.3838, 0.3838, 0.3838], ["Pd", "48h", 0, 0.1714, 0.1714], ["Ag", "4a", 0, 0, 0], ["Ag", "8c", 0.25, 0.25, 0.25], ["P", "24e", 0.2658, 0, 0]], "relaxed_in": "r²SCAN", "before_relaxation": {"source": "a guess, made by putting other elements into another crystal's structure, and relaxing or resizing it with learned potentials", "space_group": "Fm-3m", "cell": {"a": 12.055}, "sites": [["Pd", "32f", 0.3829, 0.3829, 0.3829], ["Pd", "48h", 0, 0.171, 0.171], ["Ag", "4a", 0, 0, 0], ["Ag", "8c", 0.25, 0.25, 0.25], ["P", "24e", 0.268, 0, 0]]}}, "notes_on_the_results": {"notes": ["Through its 3 P, Pd1 shares edges with 3 Pd, and corners with 15 Pd (Pd–P–Pd 77 to 142°) and 3 Ag. Through its 2 P, Pd2 shares an edge with 1 Ag, and corners with 14 Pd (Pd–P–Pd 77 to 142°). Through its 6 P, Ag1 shares edges with 12 Pd, and corners with 24 Pd.", "The relaxed crystal is itself among the listed phases, one built by analogy with a form of Li₃Pd₂₀P₆.", "No lower state came from starting with parallel spins."]}, "run_times": {"relaxation_and_ground_state": ["The learned potential PET-MAD, first guess at the structure, which DFT may not use (29 atoms): 8 s on 4 vCPUs (AMD EPYC).", "r²SCAN single point, 4 runs (29 atoms): from 30 s (4×4×4 k-mesh, light settings) to 46 s (4×4×4 k-mesh, spin-polarised, light settings) on 4 vCPUs (Intel Xeon), summing to 2.5 min.", "r²SCAN single point (29 atoms, 6×6×6 k-mesh): 18 s on 16 vCPUs (Intel Xeon).", "r²SCAN relaxation (29 atoms, 5×5×5 k-mesh, 5 steps): 20 s on 16 vCPUs (Intel Xeon).", "r²SCAN single point with band energies (29 atoms, 5×5×5 k-mesh, bands at 29 k-points): 25 s on 16 vCPUs (Intel Xeon).", "Together these used 27 vCPU-minutes."]}}